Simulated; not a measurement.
{"formula": "BaNiF6", "space_group": "R-3m", "property": "band gap", "method": {"name": "HSE06, without phonons or spin–orbit coupling, but for the values that name the coupling", "program": "dft", "known_error": "In our tests on eight compounds of Cr, Fe, Co or Ni without moments, HSE06's gap was always wider than the measured one, by 0.5 to 2.3 eV, about as much as it lay above plain r²SCAN's."}, "notes": ["If this gap lies between the filled and the empty d levels of Ni, HSE06 may overstate it, since in pyrite it sets such levels over 1 eV farther apart than GW does (Zhang and Jiang, 2021, Front. Chem. 9, 747972)."], "caution": "The crystal's structure or ground state is in some doubt; see the notes after the results.", "values": {"band_gap_eV": 4.07, "gap_type": "direct", "valence_top_at": "Γ", "conduction_bottom_at": "Γ", "least_direct_gap_eV": 4.07, "band_gap_with_spin_orbit_eV": 4.06}, "structure": {"cell": {"a": 7.32, "c": 6.965}, "sites": [["Ba", "3a", 0, 0, 0], ["Ni", "3b", 0, 0, 0.5], ["F", "18h", 0.1126, 0.8874, 0.6517]], "relaxed_in": "r²SCAN+U (U = 2.4 eV on Ni)", "starting_structure": "a calculated one from the Materials Project"}, "ground_state": {"method": "r²SCAN+U", "program": "dft", "energy_above_hull_meV_per_atom": 0, "band_gap_eV": 2.4, "magnetic_order": "none"}, "notes_on_the_results": {"notes": ["The gap with spin–orbit coupling is HSE06's, less the 0.01 eV that the coupling takes from the gap in r²SCAN on this structure.", "The remaining notes are on the crystal's structure and ground state.", "Learned potentials relaxed some other structures of this formula and put them higher, and DFT didn't calculate them, so one may still be lower."]}, "run_times": {"this_property": ["HSE06 single point with band energies (8 atoms, 5×5×5 k-mesh, bands at 1 k-point): 13 s on 16 vCPUs (AMD EPYC).", "r²SCAN single point, 2 runs (8 atoms): 3 s (100 k-points) and 6 s (325 k-points) on 4 vCPUs.", "r²SCAN single point with band energies, 2 runs (8 atoms, 100 k-points): 4 s (bands at 8 k-points) and 7 s (bands at 83 k-points) on 4 vCPUs (Intel Xeon).", "r²SCAN+SOC single point with band energies (8 atoms, 100 k-points, with a search for the band edges): 18 s on 16 vCPUs (AMD EPYC).", "Together these used 9.6 vCPU-minutes.", "Of these, the runs added for a hybrid functional used 3.5 vCPU-minutes.", "Of these, the runs added for a study of the band edges with spin–orbit coupling used 6.1 vCPU-minutes."]}}